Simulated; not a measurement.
{"material": "amorphous Bi₄₀Ta₁₂Te₄₈ oxide", "nominal_atomic_percent": {"Bi": 13.99, "O": 65.03, "Ta": 4.2, "Te": 16.78}, "how_its_cells_were_made": "The learned potential PET-MAD-S 1.6 cooled 6 melts of about 99 atoms (starting temperature 3500 to 4400 K) at 76 to 98 K/ps, with its pressure corrected to DFT's, to 45% of their starting temperature, and then to 300 K in a few ps. VASP, in r²SCAN+rVV10 without spin, then relaxed each glass's atoms and volume at 0 K. Springs kept the hot anions from pairing. So fast a quench leaves more disorder than a real glass has, and the composition may really crystallise or unmix.", "cell": "Number 5 of 6. One cell's values scatter about the glass's.", "atoms_in_the_cell": {"Bi": 13, "O": 64, "Ta": 5, "Te": 16}, "structure": {"method": "A learned potential's quench, last relaxed in r²SCAN+rVV10 by our DFT code.", "cubic_cell_side_angstrom": 11.685, "positions_angstrom": {"Bi": [[7.73, 0.05, 3.34], [2.55, 9.31, 7.84], [9.7, 2.03, 0.28], [6.74, 9.22, 1.16], [4.05, 7.22, 1.95], [0.21, 0.83, 9.5], [4.11, 4.52, 11.38], [11.07, 6.49, 6.94], [4.12, 11.12, 10.78], [7.82, 9.83, 8.91], [7.35, 5.66, 11.23], [3.61, 5.88, 6.72], [5.71, 3.38, 8.25]], "O": [[10.07, 4.74, 5.8], [9.07, 8.73, 1.98], [0.33, 2.28, 11.28], [9.24, 4.51, 0.37], [5.67, 7.5, 5.81], [9.14, 11.64, 4.87], [6.63, 11.38, 5.9], [0.54, 0.74, 1.89], [9.28, 11.55, 1.74], [7.08, 9.61, 3.9], [3.64, 6.92, 11.53], [4.23, 3.05, 6.66], [4.32, 5.09, 1.78], [3.17, 0.07, 1.27], [0.84, 1.03, 4.8], [4.88, 1.75, 10.73], [4.46, 9.58, 1.69], [1.56, 6.28, 2.06], [10.27, 7.03, 11.3], [7.45, 8.91, 6.81], [4.74, 10.0, 7.04], [2.42, 7.76, 6.06], [7.76, 4.55, 9.36], [0.29, 6.85, 4.74], [10.34, 0.06, 10.99], [7.79, 1.73, 11.09], [9.92, 2.0, 6.45], [0.47, 10.23, 8.82], [10.5, 5.17, 8.72], [11.61, 8.67, 2.8], [2.2, 10.57, 3.35], [10.02, 2.64, 9.77], [3.54, 2.11, 4.18], [6.2, 3.98, 0.11], [3.32, 9.12, 9.93], [3.28, 0.36, 6.19], [6.14, 7.17, 1.41], [0.78, 7.54, 8.59], [8.78, 11.46, 7.81], [5.35, 5.76, 10.16], [2.97, 5.04, 4.24], [2.14, 3.54, 2.3], [3.19, 4.7, 8.79], [6.45, 7.6, 8.79], [9.86, 8.48, 8.56], [10.18, 6.12, 2.36], [5.97, 11.11, 9.12], [5.81, 8.86, 10.88], [5.79, 3.98, 3.89], [4.74, 2.46, 1.74], [4.42, 9.62, 4.39], [8.56, 9.73, 11.3], [5.82, 5.29, 7.2], [9.89, 2.87, 3.66], [7.48, 2.08, 4.75], [1.81, 0.22, 10.9], [6.1, 0.11, 1.04], [1.22, 2.68, 8.31], [1.13, 5.2, 7.16], [3.35, 11.6, 8.75], [7.27, 2.18, 7.42], [0.67, 9.72, 5.23], [7.54, 2.43, 2.08], [3.81, 7.41, 8.23]], "Ta": [[4.15, 3.58, 3.04], [6.0, 9.51, 5.43], [6.2, 1.85, 0.38], [8.28, 0.83, 6.4], [4.65, 7.67, 10.0]], "Te": [[7.71, 3.53, 3.61], [1.32, 4.43, 8.92], [2.73, 2.11, 5.89], [10.07, 10.26, 0.59], [10.79, 5.58, 0.57], [0.42, 11.31, 3.69], [10.87, 3.11, 5.23], [1.31, 4.94, 3.29], [4.9, 0.13, 7.64], [7.0, 6.94, 7.1], [1.58, 8.26, 4.41], [10.04, 7.82, 3.3], [4.03, 11.03, 2.84], [9.25, 3.75, 8.47], [1.81, 1.51, 0.68], [11.37, 8.7, 9.62]]}}, "density": {"method": "The volume that VASP's r²SCAN+rVV10 gave after the learned potential's quench.", "known_error": "It was 4% from the measured density (root mean square) in 45 oxide glasses and dense films.", "g_per_cm3": 6.96}, "thermal_conductivity": {"method": "Calculated by the harmonic theory of Allen and Feldman, in r²SCAN+rVV10 without spin, by our plane-wave PAW DFT code. That relaxed the cell's atoms again at its volume, to 0.003 eV/Å, and found its force constants by perturbation theory, at 500 eV and Γ. They were interpolated to 4×4×4 wavevectors, with the long-ranged forces of the Born charges. A mode's diffusivity sums its couplings to the others by the heat flux, and we gave that sum's delta function a Gaussian's standard deviation of 0.87 meV, which is four spacings of the lower half of the modes. The modes have Bose–Einstein statistics, and the structure is frozen at every temperature. Anharmonicity, the long free paths of sound waves, any electrons' heat and a film's interfaces are left out.", "known_error": "It usually reads low, and it failed its check on films. For about 55 bulk oxide glasses at room temperature, it gave a median 0.8 of the measured value, and 0.65 to 1.1 for eight in ten. About a quarter of those were measured as diffusivities, which we multiplied by our own heat capacities. For 19 oxide and nitride films the median was 0.8 too, but that range was 0.5 to 1.6, and it predicted the changes between one laboratory's films no better than assuming none. In–Zn and In–Ga–Zn oxides read 0.45 to 0.75, and no oxide of Hf or Zr could be checked. Other temperatures are nearly unchecked, and the cold values can be much lower still, as Si₃N₄'s was at 100 K.", "at_300_k_w_per_m_k": 0.475, "along_x_y_and_z_at_300_k_w_per_m_k": [0.439, 0.503, 0.483], "by_temperature_w_per_m_k": {"100 K": 0.268, "150 K": 0.347, "200 K": 0.404, "250 K": 0.445, "300 K": 0.475, "400 K": 0.513, "500 K": 0.534, "600 K": 0.547}}, "dielectric_response": {"method": "Perturbation theory in r²SCAN+rVV10 by our DFT code, on a shifted 2×2×2 mesh, with the ions' part from the harmonic modes at Γ. One soft mode can dominate that part in a cell.", "known_error": "These weren't themselves checked against measurements. In 356 oxide cells both constants were a median 2% above those of a method in VASP, whose static constant erred by about 25% against measured oxides. That one was 1.6 to 1.8 times too high for five of nine films with much La or Zr, and only 0.4 to 0.6 of the four highest measured constants, those of Nb₂O₅, SrTa₂O₆, LaLuO₃ and a bismuth borate.", "electronic_dielectric_constant": 4.71, "static_dielectric_constant": 24.2, "mean_born_charges_e": {"Bi": 4.54, "O": -2.39, "Ta": 6.16, "Te": 3.95}}, "run_times": ["r²SCAN+rVV10 relaxation, perturbation theory with a field and Allen–Feldman sums in our DFT code (98 atoms): 832 s on 16 vCPUs (AMD EPYC)."]}